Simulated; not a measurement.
{"formula": "V3Ru2Pt3", "space_group": "Immm", "property": "Bader charges", "method": {"name": "r²SCAN, with Bader's analysis of the density", "program": "our DFT code", "known_error": "In our tests on over 100 crystals, our DFT code's and VASP's mean charges of an element differed by 0.01 e in the median, and by about 0.3 e at most, in perchlorates, where our DFT code's match a calculation with all the electrons."}, "notes": ["A Bader charge is not an oxidation state: in a salt it's usually smaller, and in an alloy it also counts how the atoms share the space.", "Our own script averages the atoms' charges, and gives any maximum of the density on a bond between two like atoms of a non-metal or metalloid to those atoms.", "Electrons between the atoms, as in an electride, count as an atom's unless the density has a maximum there.", "The values leave out spin–orbit coupling.", "The remaining notes are on the crystal's structure and ground state.", "r²SCAN can give a metal moments that are too large, or that the real one lacks, and can choose the wrong order.", "r²SCAN's large moments on V made several metals' volumes over 5% too large in our tests."], "caution": "The crystal's structure or ground state is in some doubt; see the notes after the results.", "structure": {"cell": {"a": 3.788, "b": 3.909, "c": 15.322}, "sites": [["V", "2a", 0, 0, 0], ["V", "4j", 0.5, 0, 0.3616], ["Ru", "4i", 0, 0, 0.2537], ["Pt", "2c", 0.5, 0.5, 0], ["Pt", "4j", 0.5, 0, 0.1224]], "relaxed_in": "r²SCAN", "starting_structure": "a calculated one from the Alexandria database"}, "values": {"mean_charges_e": {"V": 1.21, "Ru": -0.29, "Pt": -1.01}, "mean_basin_volumes_Å3": {"V": 9.5, "Ru": 14.7, "Pt": 18.5}}, "ground_state": {"method": "r²SCAN", "program": "our DFT code", "energy_above_hull_meV_per_atom": 62, "magnetic_order": "antiferromagnetic"}, "notes_on_the_results": {"notes": ["The remaining notes are on the crystal's structure and ground state.", "In its magnetic order, a distortion shifts atoms by up to 0.01 Å, which is averaged out in the structure that is given."]}, "run_times": {"this_property": ["Our DFT code, r²SCAN single point with Bader charges (16 atoms, 400 k-points, spin-polarised): 2.3 min on 16 vCPUs (AMD EPYC)."]}}